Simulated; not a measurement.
{"material": "amorphous Al₂Si₂O₇ on monolayer MoSe₂", "family": "amorphous insulators on monolayer channels", "design": {"channel": "MoSe2", "host": "Si", "guest": "Al", "share": 0.5, "nitrogen": 0}, "what": "one periodic stack of amorphous Al₂Si₂O₇ and monolayer MoSe₂, with two interfaces", "formula": "Al26Mo12H8O95Se24Si26", "method": "A stack is periodic, with one perfect trigonal prismatic sheet of 12 formula units between the two faces of a film of the insulator. The film was melted and quenched alone by the learned potential PET-MAD, with every mass set to 25 u, and four hydrogens on each face, which extra anions balance (two H₂O in an oxide). Restraints kept it within 21 Å, the anions apart, and each hydrogen on an anion near its face. That potential, with D3's dispersion, laid the sheet on the film and set the stack's height. Then r²SCAN+rVV10 relaxed its atoms for up to about eight steps at Γ, and r²SCAN at one other k-point lined up the sheet and the film's middle by the potentials at their atoms. The insulator's edges are medians over 6 cells of the glass alone, which PET-MAD quenched and r²SCAN relaxed. They are from PBE0 with 1/ε∞ of exact exchange, in one snapshot of PET-MAD's zero-point and 300 K vibrations. The sheet is cut from the 2H crystal, as r²SCAN+rVV10 relaxes that. Its edges are the free sheet's in HSE06, each moved as spin–orbit coupling moves r²SCAN's. The code is our DFT code, but for the crystal, the spin–orbit shifts and the glass's ε∞, which are VASP's.", "check_against_measurements": {"summary": "This method failed its check, against 20 barriers for holes by photoemission on MoS₂ and WS₂ of one or more layers. A change of insulator was 1.31 eV off (root mean square), where 0.5 was allowed and predicting no change gives 1.28. The values were 1.0 eV off, and the worst, one each of TiO₂ and ZnO, 2.5 eV. Three changes of channel on silica were 0.95 eV off, against 0.57. Six conduction edges by internal photoemission were from 0.4 eV too low to 1.4 eV too high. These figures are from before hydrogen was tethered to the anions in the melt. The channel's gap, which the barrier for electrons subtracts, is unchecked, as are the density, the permittivity and the bonds.", "properties": {}}, "caveats": ["The barriers rest on the dipoles of the film's faces, which the potential and the assumed amount of hydrogen set, and the standard errors leave that out. The potential feels no long-range field, and nothing keeps a film unpolarised. So a stack's barriers are for the film's middle, between faces whose own can differ by 2 eV. An insulator that is grown on a sheet may meet it quite differently, and its screening of the sheet's gap isn't included.", "A stack has a gap if r²SCAN gives it over 0.3 eV at its one k-point. The others are averaged in, and the mean is unsound if they are the majority.", "By our own rule, a cell is partly crystallised if its cations' strongest Bragg peak is over half a perfect crystal's. Glassy ones have 0.15 to 0.4 of it, and some lie between.", "The hybrid's gaps of these glasses can miss those of real films by about 2 eV either way. Silica's is 9.9 eV against a measured 8.9 (Afanas'ev and Stesmans, 2000).", "The quick quench leaves defects in some films, such as molecules of water, or silicon with under four anions."], "this_stack": {"electron_barrier_ev": 2.207, "hole_barrier_ev": 4.547, "r2scan_gap_at_one_k_point_ev": 1.994}, "mean_of_all_stacks": {"electron_barrier_ev": 2.171, "hole_barrier_ev": 4.585, "percent_with_a_gap": 100.0}, "partly_crystallised": false, "strongest_bragg_peak_of_the_cations": 0.281, "closest_pair_across_without_hydrogen": {"atoms": "Se–O", "angstrom": 3.01}, "hydrogens_on_no_anion": 0, "oxygens_with_two_or_more_hydrogens": 0, "silicons_with_under_four_anions": 0, "quench_ps": 14.1, "structure_from_learned_potential": {"lattice_angstrom": [[11.46, 0.0, 0.0], [-5.73, 9.924, 0.0], [0.0, 0.0, 27.317]], "sites_fractional": [["Mo", 0.1505, 0.6387, 0.0629], ["Se", 0.8169, 0.3061, 0.0026], ["Se", 0.8162, 0.305, 0.124], ["Mo", 0.3168, 0.9729, 0.063], ["Se", 0.9824, 0.6384, 0.0036], ["Se", 0.985, 0.6411, 0.1229], ["Mo", 0.1492, 0.1384, 0.0629], ["Se", 0.8175, 0.806, 0.0014], ["Se", 0.8154, 0.8056, 0.123], ["Mo", 0.3149, 0.47, 0.062], ["Se", 0.9832, 0.1395, 0.0022], ["Se", 0.9822, 0.1375, 0.1238], ["Mo", 0.4836, 0.8059, 0.0621], ["Se", 0.147, 0.47, 0.0026], ["Se", 0.1502, 0.4717, 0.1234], ["Mo", 0.4828, 0.3052, 0.0629], ["Se", 0.1502, 0.9724, 0.0023], ["Se", 0.1499, 0.9726, 0.1236], ["Mo", 0.6506, 0.6385, 0.0617], ["Se", 0.316, 0.304, 0.0018], ["Se", 0.3156, 0.3054, 0.1232], ["Mo", 0.8169, 0.9727, 0.0624], ["Se", 0.4826, 0.6383, 0.0012], ["Se", 0.4825, 0.6366, 0.1209], ["Mo", 0.6499, 0.1394, 0.0629], ["Se", 0.3161, 0.8059, 0.0021], ["Se", 0.3179, 0.8059, 0.1233], ["Mo", 0.8162, 0.4718, 0.0635], ["Se", 0.4836, 0.1396, 0.0026], ["Se", 0.4831, 0.1396, 0.1235], ["Mo", 0.9833, 0.8067, 0.0629], ["Se", 0.6503, 0.4706, 0.002], ["Se", 0.6494, 0.4731, 0.1235], ["Mo", 0.9824, 0.3042, 0.0634], ["Se", 0.6503, 0.9735, 0.0017], ["Se", 0.6497, 0.9721, 0.1228], ["O", 0.9682, 0.1084, 0.6015], ["Si", 0.649, 0.1233, 0.5208], ["O", 0.5573, 0.9931, 0.7214], ["O", 0.0279, 0.9336, 0.475], ["Si", 0.1803, 0.2977, 0.6775], ["Al", 0.1058, 0.4508, 0.602], ["O", 0.7825, 0.8598, 0.4471], ["O", 0.2409, 0.2688, 0.6237], ["O", 0.4527, 0.0551, 0.4176], ["Si", 0.4403, 0.6387, 0.2499], ["Al", 0.2271, 0.142, 0.3218], ["O", 0.5025, 0.4664, 0.6061], ["Al", 0.1065, 0.0834, 0.6162], ["O", 0.9672, 0.389, 0.7449], ["O", 0.0694, 0.1451, 0.6912], ["Si", 0.9256, 0.6006, 0.2811], ["O", 0.8247, 0.6903, 0.7468], ["Al", 0.4754, 0.1229, 0.2752], ["O", 0.8475, 0.8284, 0.3471], ["O", 0.4762, 0.4044, 0.4529], ["Al", 0.2485, 0.8296, 0.7687], ["Si", 0.6911, 0.0776, 0.3266], ["O", 0.8023, 0.4964, 0.3153], ["O", 0.4497, 0.9936, 0.8921], ["Al", 0.7547, 0.7609, 0.398], ["O", 0.6031, 0.8325, 0.7899], ["O", 0.3636, 0.0989, 0.3215], ["O", 0.1383, 0.9725, 0.6533], ["Si", 0.4726, 0.7131, 0.7649], ["O", 0.8107, 0.4645, 0.798], ["Si", 0.3598, 0.4326, 0.4756], ["Al", 0.8744, 0.6689, 0.5581], ["O", 0.8882, 0.8246, 0.5563], ["Si", 0.2283, 0.3689, 0.2695], ["O", 0.0799, 0.2662, 0.2479], ["O", 0.4165, 0.5955, 0.478], ["O", 0.762, 0.2029, 0.6799], ["Si", 0.9027, 0.5618, 0.6515], ["O", 0.3347, 0.3741, 0.5319], ["Si", 0.5993, 0.4512, 0.4152], ["Al", 0.981, 0.1619, 0.2957], ["O", 0.3702, 0.997, 0.798], ["O", 0.084, 0.363, 0.6623], ["O", 0.0366, 0.7089, 0.6507], ["O", 0.5199, 0.7662, 0.2141], ["O", 0.4323, 0.8097, 0.4317], ["O", 0.9169, 0.7799, 0.8357], ["O", 0.9874, 0.0936, 0.4174], ["Si", 0.1751, 0.8573, 0.6535], ["O", 0.1901, 0.5825, 0.4631], ["Al", 0.0681, 0.47, 0.5038], ["Al", 0.422, 0.8365, 0.696], ["Al", 0.6347, 0.831, 0.6614], ["Si", 0.6054, 0.1443, 0.6929], ["O", 0.9143, 0.5309, 0.2278], ["Si", 0.9356, 0.43, 0.7963], ["O", 0.8658, 0.0967, 0.7741], ["O", 0.3642, 0.7179, 0.2802], ["O", 0.3114, 0.2903, 0.2816], ["Si", 0.3237, 0.9579, 0.8567], ["O", 0.5594, 0.2369, 0.8438], ["Al", 0.6865, 0.9813, 0.7558], ["Si", 0.3461, 0.4107, 0.589], ["O", 0.0709, 0.6319, 0.3025], ["O", 0.5017, 0.1053, 0.6487], ["Si", 0.7801, 0.4137, 0.4869], ["O", 0.9214, 0.0764, 0.5074], ["O", 0.9157, 0.4117, 0.4769], ["Al", 0.2044, 0.7479, 0.5525], ["Si", 0.6324, 0.5703, 0.6381], ["O", 0.007, 0.6377, 0.8947], ["Si", 0.9245, 0.161, 0.5544], ["O", 0.8947, 0.9787, 0.2718], ["O", 0.9194, 0.7395, 0.2727], ["Al", 0.7328, 0.5177, 0.7426], ["O", 0.5121, 0.0426, 0.5502], ["O", 0.7759, 0.1468, 0.5558], ["O", 0.6651, 0.2673, 0.5055], ["Al", 0.4643, 0.4619, 0.7418], ["O", 0.0644, 0.7727, 0.5392], ["O", 0.5352, 0.6074, 0.2851], ["O", 0.283, 0.5036, 0.6027], ["Si", 0.5327, 0.9741, 0.4262], ["O", 0.6364, 0.0366, 0.4718], ["O", 0.2265, 0.0127, 0.8749], ["Al", 0.9183, 0.3465, 0.6853], ["O", 0.1109, 0.5724, 0.5593], ["Al", 0.4957, 0.8819, 0.2493], ["Si", 0.3472, 0.6922, 0.4735], ["O", 0.6682, 0.0898, 0.8049], ["Si", 0.8237, 0.1476, 0.8245], ["O", 0.8497, 0.1693, 0.3225], ["Al", 0.8705, 0.6435, 0.8711], ["O", 0.0763, 0.5541, 0.8164], ["O", 0.2369, 0.7954, 0.8441], ["O", 0.6018, 0.5157, 0.6947], ["O", 0.2155, 0.5981, 0.9002], ["Si", 0.1297, 0.6426, 0.8657], ["O", 0.1014, 0.9796, 0.3041], ["O", 0.5413, 0.303, 0.265], ["O", 0.2079, 0.461, 0.3117], ["O", 0.5802, 0.4419, 0.7801], ["O", 0.8391, 0.0755, 0.8727], ["O", 0.6298, 0.1804, 0.3127], ["O", 0.1089, 0.2022, 0.3382], ["O", 0.6402, 0.9606, 0.2851], ["Al", 0.9341, 0.032, 0.7276], ["O", 0.64, 0.5952, 0.3923], ["O", 0.7102, 0.5211, 0.8809], ["O", 0.9518, 0.4572, 0.6321], ["O", 0.1466, 0.0376, 0.5602], ["O", 0.0364, 0.3293, 0.5497], ["O", 0.2718, 0.8596, 0.6061], ["O", 0.0824, 0.7804, 0.7665], ["O", 0.2746, 0.8573, 0.6983], ["O", 0.7642, 0.9451, 0.7018], ["O", 0.9906, 0.9475, 0.7609], ["O", 0.7991, 0.5283, 0.525], ["O", 0.2241, 0.3502, 0.4441], ["Al", 0.1469, 0.2166, 0.4027], ["O", 0.628, 0.0017, 0.3777], ["Si", 0.9534, 0.7998, 0.7774], ["O", 0.5103, 0.8728, 0.6368], ["O", 0.4449, 0.995, 0.2367], ["O", 0.5509, 0.3309, 0.3714], ["Al", 0.4594, 0.9778, 0.6058], ["O", 0.3513, 0.7537, 0.7593], ["Al", 0.4111, 0.153, 0.3833], ["Al", 0.2014, 0.6034, 0.3018], ["Si", 0.0393, 0.9064, 0.5323], ["O", 0.5001, 0.7305, 0.7043], ["Al", 0.6464, 0.4068, 0.8339], ["Al", 0.6529, 0.3504, 0.3179], ["O", 0.5815, 0.2226, 0.7374], ["O", 0.4308, 0.5649, 0.7798], ["O", 0.3466, 0.7755, 0.5215], ["Al", 0.5441, 0.1394, 0.7938], ["O", 0.7288, 0.4504, 0.4366], ["O", 0.3088, 0.371, 0.7119], ["O", 0.2683, 0.1679, 0.3887], ["O", 0.3248, 0.4936, 0.2299], ["Si", 0.9255, 0.9915, 0.4612], ["O", 0.8956, 0.3059, 0.8348], ["O", 0.8239, 0.4803, 0.6988], ["O", 0.6664, 0.721, 0.6302], ["Si", 0.9461, 0.8763, 0.3007], ["O", 0.7877, 0.5827, 0.6189], ["H", 0.6162, 0.6798, 0.299], ["H", 0.8435, 0.5206, 0.2062], ["H", 0.7974, 0.9468, 0.2715], ["H", 0.4632, 0.3206, 0.2674], ["H", 0.8261, 0.9865, 0.8678], ["H", 0.2754, 0.5741, 0.8843], ["H", 0.247, 0.0587, 0.906], ["H", 0.5155, 0.09, 0.8906]]}, "structure_after_r2scan": {"lattice_angstrom": [[11.46, 0.0, 0.0], [-5.73, 9.924, 0.0], [0.0, 0.0, 27.317]], "sites_fractional": [["Mo", 0.0615, 0.6306, 0.059], ["Se", 0.7277, 0.297, 0.9986], ["Se", 0.7273, 0.2973, 0.1208], ["Mo", 0.2276, 0.9634, 0.0596], ["Se", 0.8925, 0.6311, 0.9991], ["Se", 0.8941, 0.6306, 0.1196], ["Mo", 0.0618, 0.131, 0.0599], ["Se", 0.7283, 0.7983, 0.9989], ["Se", 0.7287, 0.7972, 0.1209], ["Mo", 0.2267, 0.463, 0.0587], ["Se", 0.8948, 0.131, 0.9994], ["Se", 0.8954, 0.1313, 0.1211], ["Mo", 0.3948, 0.7978, 0.0593], ["Se", 0.0588, 0.4623, 0.9986], ["Se", 0.062, 0.4645, 0.1203], ["Mo", 0.3942, 0.2979, 0.0597], ["Se", 0.0612, 0.9645, 0.9988], ["Se", 0.0619, 0.9645, 0.1208], ["Mo", 0.5621, 0.6308, 0.0598], ["Se", 0.2274, 0.2964, 0.9983], ["Se", 0.2279, 0.2983, 0.1205], ["Mo", 0.7287, 0.9641, 0.0603], ["Se", 0.3962, 0.6311, 0.9988], ["Se", 0.3923, 0.6291, 0.119], ["Mo", 0.5616, 0.1307, 0.0597], ["Se", 0.2284, 0.7978, 0.9983], ["Se", 0.2277, 0.7965, 0.1204], ["Mo", 0.726, 0.4629, 0.0595], ["Se", 0.3945, 0.131, 0.999], ["Se", 0.3943, 0.1307, 0.1205], ["Mo", 0.8947, 0.7987, 0.0597], ["Se", 0.5605, 0.4639, 0.9986], ["Se", 0.5607, 0.4639, 0.1209], ["Mo", 0.8941, 0.2974, 0.06], ["Se", 0.5635, 0.9644, 0.9993], ["Se", 0.5612, 0.964, 0.1205], ["O", 0.9864, 0.111, 0.6028], ["Si", 0.6685, 0.1259, 0.5207], ["O", 0.5755, 0.9958, 0.7214], ["O", 0.046, 0.935, 0.476], ["Si", 0.2001, 0.3003, 0.6785], ["Al", 0.1243, 0.4519, 0.6029], ["O", 0.8025, 0.8627, 0.4469], ["O", 0.26, 0.2712, 0.6245], ["O", 0.4745, 0.0567, 0.4184], ["Si", 0.4584, 0.6357, 0.2475], ["Al", 0.2509, 0.1449, 0.3219], ["O", 0.5215, 0.4684, 0.6073], ["Al", 0.1244, 0.0855, 0.6173], ["O", 0.9901, 0.3926, 0.7464], ["O", 0.0896, 0.1471, 0.6922], ["Si", 0.9528, 0.603, 0.2819], ["O", 0.8448, 0.6895, 0.7483], ["Al", 0.497, 0.1229, 0.2751], ["O", 0.8858, 0.8323, 0.3508], ["O", 0.501, 0.4106, 0.4534], ["Al", 0.2681, 0.8317, 0.7702], ["Si", 0.7106, 0.0747, 0.3265], ["O", 0.8258, 0.4956, 0.3144], ["O", 0.4695, 0.9927, 0.8923], ["Al", 0.7797, 0.7638, 0.3981], ["O", 0.6229, 0.8369, 0.7899], ["O", 0.3881, 0.1029, 0.3223], ["O", 0.1573, 0.9746, 0.6538], ["Si", 0.4922, 0.7165, 0.7653], ["O", 0.8247, 0.4576, 0.7975], ["Si", 0.3828, 0.4359, 0.4762], ["Al", 0.896, 0.6709, 0.5596], ["O", 0.9074, 0.8254, 0.5577], ["Si", 0.2479, 0.368, 0.2683], ["O", 0.0987, 0.2618, 0.2484], ["O", 0.4388, 0.5986, 0.4796], ["O", 0.7805, 0.2074, 0.6814], ["Si", 0.9221, 0.564, 0.6526], ["O", 0.3559, 0.3762, 0.5325], ["Si", 0.6228, 0.4559, 0.415], ["Al", 0.0017, 0.1595, 0.2965], ["O", 0.3891, 0.9984, 0.799], ["O", 0.1035, 0.3654, 0.6633], ["O", 0.0558, 0.7114, 0.6505], ["O", 0.5389, 0.7638, 0.2121], ["O", 0.4532, 0.8118, 0.4331], ["O", 0.9383, 0.78, 0.8374], ["O", 0.0099, 0.1015, 0.4199], ["Si", 0.1949, 0.8598, 0.6539], ["O", 0.2122, 0.5852, 0.4646], ["Al", 0.0887, 0.4718, 0.5046], ["Al", 0.4409, 0.8395, 0.6964], ["Al", 0.6535, 0.8342, 0.6615], ["Si", 0.6227, 0.1469, 0.6935], ["O", 0.9538, 0.5396, 0.2287], ["Si", 0.9538, 0.4304, 0.7978], ["O", 0.8842, 0.0994, 0.7745], ["O", 0.3843, 0.7152, 0.279], ["O", 0.3322, 0.2916, 0.2817], ["Si", 0.3426, 0.9586, 0.8579], ["O", 0.5755, 0.2398, 0.8446], ["Al", 0.7054, 0.9857, 0.7557], ["Si", 0.3653, 0.4123, 0.5897], ["O", 0.0956, 0.6355, 0.3066], ["O", 0.5207, 0.1077, 0.6487], ["Si", 0.8025, 0.4173, 0.4874], ["O", 0.9374, 0.0745, 0.5092], ["O", 0.9374, 0.414, 0.4768], ["Al", 0.2244, 0.7499, 0.553], ["Si", 0.6515, 0.5722, 0.6394], ["O", 0.0309, 0.6457, 0.8993], ["Si", 0.9426, 0.1625, 0.5553], ["O", 0.9152, 0.9751, 0.2743], ["O", 0.9424, 0.7397, 0.2735], ["Al", 0.7524, 0.5171, 0.7444], ["O", 0.531, 0.0475, 0.5501], ["O", 0.7944, 0.1499, 0.5565], ["O", 0.6856, 0.2694, 0.504], ["Al", 0.485, 0.4644, 0.7431], ["O", 0.0846, 0.7753, 0.5398], ["O", 0.553, 0.602, 0.2822], ["O", 0.3017, 0.505, 0.6032], ["Si", 0.5545, 0.9756, 0.4267], ["O", 0.6581, 0.0377, 0.4725], ["O", 0.2429, 0.0095, 0.8766], ["Al", 0.9374, 0.3509, 0.6871], ["O", 0.1309, 0.5744, 0.5601], ["Al", 0.5161, 0.8798, 0.248], ["Si", 0.3694, 0.695, 0.4749], ["O", 0.6867, 0.0948, 0.8043], ["Si", 0.8404, 0.1484, 0.8252], ["O", 0.8695, 0.1652, 0.3232], ["Al", 0.8934, 0.6527, 0.8776], ["O", 0.0894, 0.5577, 0.819], ["O", 0.2567, 0.7962, 0.8451], ["O", 0.6218, 0.5173, 0.6958], ["O", 0.2316, 0.5962, 0.9018], ["Si", 0.1481, 0.6452, 0.8684], ["O", 0.1286, 0.9827, 0.3028], ["O", 0.5643, 0.3035, 0.2655], ["O", 0.2283, 0.4601, 0.3109], ["O", 0.6, 0.4454, 0.7817], ["O", 0.8505, 0.0732, 0.8732], ["O", 0.6511, 0.1792, 0.3133], ["O", 0.1291, 0.1996, 0.3393], ["O", 0.6581, 0.9562, 0.2857], ["Al", 0.9523, 0.0341, 0.7285], ["O", 0.6627, 0.5989, 0.3911], ["O", 0.7339, 0.5244, 0.8824], ["O", 0.9723, 0.4603, 0.6331], ["O", 0.1641, 0.0402, 0.5612], ["O", 0.055, 0.3306, 0.5505], ["O", 0.2909, 0.8621, 0.6064], ["O", 0.1031, 0.7852, 0.767], ["O", 0.2932, 0.8589, 0.6986], ["O", 0.783, 0.9486, 0.702], ["O", 0.0052, 0.9471, 0.7622], ["O", 0.8234, 0.5276, 0.5279], ["O", 0.2483, 0.354, 0.4441], ["Al", 0.1698, 0.2188, 0.4031], ["O", 0.6485, 0.0008, 0.3783], ["Si", 0.9722, 0.8005, 0.7791], ["O", 0.5291, 0.8755, 0.6369], ["O", 0.4655, 0.994, 0.2373], ["O", 0.5769, 0.3335, 0.3725], ["Al", 0.4788, 0.9805, 0.6056], ["O", 0.3704, 0.7562, 0.7597], ["Al", 0.4342, 0.1555, 0.3839], ["Al", 0.2235, 0.6035, 0.3023], ["Si", 0.0582, 0.9086, 0.5332], ["O", 0.5198, 0.7343, 0.7046], ["Al", 0.6672, 0.4103, 0.8357], ["Al", 0.6765, 0.3502, 0.3178], ["O", 0.5958, 0.2239, 0.7377], ["O", 0.4508, 0.5683, 0.7801], ["O", 0.3682, 0.7778, 0.5231], ["Al", 0.5611, 0.1433, 0.7947], ["O", 0.754, 0.462, 0.4384], ["O", 0.329, 0.374, 0.7128], ["O", 0.2918, 0.171, 0.3895], ["O", 0.3414, 0.4908, 0.2281], ["Si", 0.9447, 0.9944, 0.462], ["O", 0.9158, 0.3064, 0.8361], ["O", 0.8443, 0.4817, 0.6998], ["O", 0.6857, 0.7229, 0.6314], ["Si", 0.9735, 0.8772, 0.3016], ["O", 0.8067, 0.5848, 0.6203], ["H", 0.6353, 0.6745, 0.2952], ["H", 0.8992, 0.545, 0.2029], ["H", 0.8178, 0.9421, 0.2732], ["H", 0.4888, 0.3241, 0.2666], ["H", 0.8239, 0.9794, 0.8705], ["H", 0.3049, 0.5887, 0.8883], ["H", 0.271, 0.0698, 0.9043], ["H", 0.5337, 0.089, 0.8944]]}, "definitions": "The barrier for holes is the channel's valence edge less the insulator's, and that for electrons is the insulator's conduction edge less the channel's. By our own rule, the glass's valence edge passes over one filled level for every 20 anions, which in oxides usually puts it 0.2 to 0.7 eV under the highest, and with nitrogen can put it further. Its conduction edge passes over up to as many empty levels that are spread over fewer than ten atoms.", "run_times": ["r²SCAN and HSE06 on the channel in our DFT code, 2 runs (3 to 12 atoms): 10 to 58 s each on 16 vCPUs (AMD EPYC).", "melt, quench and vibrations of the glass with PET-MAD, 6 runs (121 atoms): 1,973 to 2,787 s each on 4 vCPUs (AMD EPYC).", "r²SCAN relaxation of the glass in our DFT code, 6 runs (121 atoms): 88 to 274 s each on 16 vCPUs (AMD EPYC).", "levels of the glass in our DFT code, once with HSE06 and twice with dielectric-dependent PBE0, 6 runs (121 atoms): 221 to 248 s each on 16 vCPUs (AMD EPYC).", "melt and quench of the film with PET-MAD, 16 runs (155 atoms): 986 to 2,612 s each on 4 vCPUs (AMD EPYC, Intel Xeon).", "relaxation of the sheet on the film with PET-MAD and D3, 16 runs (191 atoms): 326 to 920 s each on 4 vCPUs (AMD EPYC, Intel Xeon).", "r²SCAN+rVV10 relaxation of the stack in our DFT code, 16 runs (191 atoms): 73 to 183 s each on 16 vCPUs (AMD EPYC, Intel Xeon)."]}